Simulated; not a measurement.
{"formula": "KInZrCl6", "space_group": "P-31c", "property": "electric field gradients and quadrupole couplings", "method": {"name": "r²SCAN+rVV10", "program": "dft", "known_error": "In our tests on 74 crystals, 83 quadrupole couplings of various elements lay typically 10% from the measured ones, and within 25% four times in five, though small ones can be far off."}, "notes": ["The gradients are for atoms at rest. Vzz is the tensor's principal value of largest size. A coupling is the size of eQVzz/h, for the isotope's tabulated quadrupole moment Q (Stone, IAEA, INDC(NDS)-0833, 2021).", "Spin–orbit coupling is left out, which can move the gradients at and beside In. In our tests it moved some heavy elements' by next to nothing, and Bi's in Bi₂Se₃ by over half.", "The remaining notes are on the crystal's structure and ground state.", "The gap of a halide in r²SCAN+rVV10 is typically 25 to 35% too narrow, by our tests."], "structure": {"cell": {"a": 7.502, "c": 11.479}, "sites": [["K", "2c", "1/3", "2/3", 0.25], ["In", "2b", 0, 0, 0], ["Zr", "2d", "2/3", "1/3", 0.25], ["Cl", "12i", 0.0619, 0.3973, 0.626]], "relaxed_in": "r²SCAN+rVV10", "starting_structure": "a calculated one from the Alexandria database"}, "values": {"sites": {"K": {"Vzz_1e21_V_per_m2": 1.01, "asymmetry": 0.0, "isotope": "39K", "quadrupole_coupling_size_MHz": 1.48, "highest_NQR_line_MHz": 0.738}, "In": {"Vzz_1e21_V_per_m2": 2.09, "asymmetry": 0.0, "isotope": "115In", "quadrupole_coupling_size_MHz": 39.0, "highest_NQR_line_MHz": 6.5}, "Zr": {"Vzz_1e21_V_per_m2": 0.57, "asymmetry": 0.0, "isotope": "91Zr", "quadrupole_coupling_size_MHz": 2.42, "highest_NQR_line_MHz": 0.727}, "Cl": {"Vzz_1e21_V_per_m2": 6.28, "asymmetry": 0.36, "Vzz_axis": "towards a neighbouring Zr", "isotope": "35Cl", "quadrupole_coupling_size_MHz": 12.4, "highest_NQR_line_MHz": 6.34}}}, "ground_state": {"method": "r²SCAN+rVV10", "program": "dft", "energy_above_hull_meV_per_atom": 53, "magnetic_order": "none"}, "notes_on_the_results": {"notes": ["By Löwdin's projections, Cl's p orbital along the axis of Vzz holds 1.74 electrons, and the two across it 1.87 each on average. These counts move charge from anions to cations, so they compare only between sites with like neighbours, and to about 0.03 electron. In our tests an imbalance of under 0.2 electron followed the gradient poorly."]}, "run_times": {"this_property": ["r²SCAN+rVV10 single point with electric field gradients (18 atoms, 81 k-points): 10 s on 16 vCPUs (Intel Xeon).", "r²SCAN+rVV10 single point (18 atoms, 81 k-points): 12 s on 16 vCPUs (Intel Xeon).", "Together these used 5.9 vCPU-minutes."]}}